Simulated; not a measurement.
{"formula": "C10H4Cl4N2O2", "space_group": "C2/c", "property": "electric field gradients and quadrupole couplings", "method": {"name": "r²SCAN+rVV10", "program": "dft", "known_error": "In our tests on 74 crystals, 83 quadrupole couplings of various elements lay typically 10% from the measured ones, and within 25% four times in five, though small ones can be far off."}, "notes": ["The gradients are for atoms at rest. Vzz is the tensor's principal value of largest size. A coupling is the size of eQVzz/h, for the isotope's tabulated quadrupole moment Q (Stone, IAEA, INDC(NDS)-0833, 2021). A site's number counts its element's sites in the structure's order.", "Our tests had no ²H, and no ¹⁴N in a molecule. Where water or a CH₃, NH₃ or NH₄ group turns, a measured coupling is an average, and can be far smaller.", "The remaining notes are on the crystal's structure and ground state.", "In a crystal of molecules, the gap in r²SCAN+rVV10 was typically 35 to 45% narrower than by G₀W₀ in our tests."], "caution": "Some of these results are doubtful; see the notes after them.", "values": {"sites": {"C1": {"Vzz_1e21_V_per_m2": 2.59, "asymmetry": 0.69}, "C2": {"Vzz_1e21_V_per_m2": 2.87, "asymmetry": 0.9}, "C3": {"Vzz_1e21_V_per_m2": -1.39, "asymmetry": 0.19}, "C4": {"Vzz_1e21_V_per_m2": -3.39, "asymmetry": 0.42}, "C5": {"Vzz_1e21_V_per_m2": 4.55, "asymmetry": 0.54}, "H1": {"Vzz_1e21_V_per_m2": 2.6, "asymmetry": 0.05, "isotope": "2H", "quadrupole_coupling_size_MHz": 0.179, "highest_NQR_line_MHz": 0.137}, "H2": {"Vzz_1e21_V_per_m2": 2.74, "asymmetry": 0.05, "isotope": "2H", "quadrupole_coupling_size_MHz": 0.189, "highest_NQR_line_MHz": 0.144}, "O": {"Vzz_1e21_V_per_m2": 14.1, "asymmetry": 0.26, "isotope": "17O", "quadrupole_coupling_size_MHz": 8.75, "highest_NQR_line_MHz": 2.59}, "N": {"Vzz_1e21_V_per_m2": -7.96, "asymmetry": 0.06, "isotope": "14N", "quadrupole_coupling_size_MHz": 3.93, "highest_NQR_line_MHz": 3.01}, "Cl1": {"Vzz_1e21_V_per_m2": 37.7, "asymmetry": 0.12, "Vzz_axis": "towards a neighbouring C", "isotope": "35Cl", "quadrupole_coupling_size_MHz": 74.5, "highest_NQR_line_MHz": 37.3}, "Cl2": {"Vzz_1e21_V_per_m2": 37.2, "asymmetry": 0.03, "Vzz_axis": "towards a neighbouring C", "isotope": "35Cl", "quadrupole_coupling_size_MHz": 73.6, "highest_NQR_line_MHz": 36.8}}}, "structure": {"cell": {"a": 17.61, "b": 4.193, "c": 17.378, "beta": 116.38}, "sites": [["C", "8f", 0.0204, 0.1521, 0.4356], ["C", "8f", 0.0562, 0.1872, 0.0614], ["C", "8f", 0.0777, 0.0431, 0.0005], ["C", "8f", 0.1826, 0.3224, 0.0838], ["C", "8f", 0.2358, 0.0122, 0.8714], ["H", "8f", 0.2037, 0.0078, 0.9123], ["H", "8f", 0.2435, 0.2258, 0.3511], ["O", "8f", 0.1236, 0.3666, 0.1141], ["N", "8f", 0.159, 0.1348, 0.0179], ["Cl", "8f", 0.0429, 0.3282, 0.3596], ["Cl", "8f", 0.1683, 0.2233, 0.7741]], "relaxed_in": "r²SCAN+rVV10", "starting_structure": "a measured one from the Crystallography Open Database"}, "ground_state": {"method": "r²SCAN+rVV10", "program": "dft", "energy_above_hull_meV_per_atom": 247, "magnetic_order": "none"}, "notes_on_the_results": {"notes": ["By Löwdin's projections, Cl1's p orbital along the axis of Vzz holds 1.23 electrons, and the two across it 1.93 each on average; Cl2's p orbital along the axis of Vzz holds 1.26 electrons, and the two across it 1.96 each on average. These counts move charge from anions to cations, so they compare only between sites with like neighbours, and to about 0.03 electron. In our tests such counts followed large changes of a gradient, but not always those of about 10%.", "Where the asymmetry is near 1, Vzz's sign and axis say little."]}, "run_times": {"this_property": ["r²SCAN+rVV10 single point with electric field gradients (44 atoms, 80 k-points): 21 s on 16 vCPUs (AMD EPYC).", "r²SCAN+rVV10 single point (44 atoms, 80 k-points): 25 s on 16 vCPUs (AMD EPYC).", "Together these used 12 vCPU-minutes."]}}